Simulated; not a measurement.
{"formula": "BaLaCu2As2", "space_group": "P-3m1", "property": "relaxed structure and formation energy", "method": {"name": "r²SCAN", "program": "dft", "known_error": "On compounds other than oxides and halides in our tests, it missed measured formation enthalpies by 0.06 eV per atom and volumes by 1.6% on average. Its competing phases and elements may have used any of our builds. Put on one zero, their energies agreed within 0.13 meV per atom in nine of ten, but about one magnetic run in fifty ended in another state."}, "notes": ["A learned potential took the relaxation's first steps, and DFT finished it. No distortion of lower symmetry was looked for, except any that an order of spins or orbitals brings, so the crystal may be unstable against one.", "The hull is built from a list of measured and predicted phases of these elements, in the same method. Most of those were relaxed by a learned potential and then loosely by DFT, which in a few left the potential's cell as it was.", "In our tests the cohesive energies of 22 transition metals missed by 0.4 eV per atom on average, and a compound carries its elements' errors in proportion.", "The states at the Fermi level are averaged over about 0.1 eV.", "Our list of phases has no other structure of this formula, so none was compared."], "structure": {"cell": {"a": 4.224, "c": 9.02}, "sites": [["Ba", "1a", 0, 0, 0], ["La", "1b", 0, 0, 0.5], ["Cu", "2d", "1/3", "2/3", 0.2775], ["As", "2d", "1/3", "2/3", 0.7351]], "relaxed_in": "r²SCAN", "before_relaxation": {"source": "a calculated one from the Alexandria database", "space_group": "P-3m1", "cell": {"a": 4.261, "c": 9.008}, "sites": [["Ba", "1a", 0, 0, 0], ["La", "1b", 0, 0, 0.5], ["Cu", "2d", "1/3", "2/3", 0.2764], ["As", "2d", "1/3", "2/3", 0.731]]}}, "values": {"formation_energy_eV_per_atom": -0.983, "energy_above_hull_meV_per_atom": 82, "cohesive_energy_eV_per_atom": 4.23, "band_gap_eV": 0.0, "states_at_fermi_level_per_eV_per_atom": 0.55, "unenhanced_sommerfeld_coefficient_mJ_per_K2_per_mol_of_atoms": 1.29, "density_g_per_cm3": 6.59, "volume_Å3_per_atom": 23.23, "magnetic_order": "none", "dimensions_of_bonding": 3, "is_polar": false, "nearest_neighbours_Å": {"Cu–As": 2.44, "La–Cu": 3.16, "Ba–As": 3.41}, "neighbours": {"Ba": "6 As at 3.41 Å [BaAs₆ octahedron, angles 76 to 104°]", "La": "6 Cu at 3.16 Å and 6 As at 3.23 Å [LaAs₆ octahedron, angles 82 to 98°]", "Cu": "3 As at 2.44 Å and 3 La at 3.16 Å [CuAs₃ trigonal plane]", "As": "3 Cu at 2.44 Å, 3 La at 3.23 Å and 3 Ba at 3.41 Å [AsCu₃La₃Ba₃ tricapped trigonal prism]"}, "shortest_distances_of_other_pairs_Å": {"Ba–Cu": 3.49}, "lowest_mixture_of_other_formulas": [{"formula": "BaCuAs", "space_group": "P6_3/mmc", "share_of_atoms": 0.5, "formation_energy_eV_per_atom": -0.905, "structure_is_from": "the Materials Project"}, {"formula": "LaAs", "space_group": "Fm-3m", "share_of_atoms": 0.333, "formation_energy_eV_per_atom": -1.838, "structure_is_from": "the Materials Project"}, {"formula": "Cu", "share_of_atoms": 0.167}], "energy_above_that_mixture_meV_per_atom": 82}, "notes_on_the_results": {"notes": ["Through its 6 As, Ba shares faces with 2 La, edges with 6 Ba and 6 Cu, and corners with 12 La and 6 Cu. Through its 6 As, La shares faces with 2 Ba, edges with 6 La and 6 Cu, and corners with 12 Ba and 6 Cu. Through its 3 As, Cu shares edges with 3 Ba and 3 La, and corners with 3 Ba, 3 La and 6 Cu (Cu–As–Cu 120°).", "The formation energy is relative to bcc Ba, double hcp La, fcc Cu and black As (not its usual form).", "No lower state came from starting with parallel or opposed spins."]}, "run_times": {"relaxation_and_ground_state": ["The learned potential PET-MAD, first guess at the structure, which DFT may not use (6 atoms): 14 s on 4 vCPUs (AMD EPYC).", "r²SCAN single point, 8 runs: from 7 s (6 atoms, 81 k-points, spin-polarised) to 28 s (12 atoms, 144 k-points, spin-polarised, light settings) on 4 vCPUs (AMD EPYC), summing to 1.7 min.", "r²SCAN single point, 2 runs (12 atoms, 144 k-points, spin-polarised, light settings): 10 to 14 s each on 16 vCPUs.", "r²SCAN relaxation (6 atoms, 375 k-points, 5 steps): 14 s on 4 vCPUs (AMD EPYC).", "r²SCAN single point with band energies (6 atoms, 405 k-points, bands at 212 k-points): 21 s on 4 vCPUs (AMD EPYC).", "Together these used 16 vCPU-minutes."]}}